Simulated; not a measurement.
{"formula": "BiCuO2", "space_group": "Immm", "property": "infrared spectrum", "method": {"name": "r²SCAN, from the harmonic vibrations at Γ and the Born charges", "program": "dft", "known_error": "In our tests of r²SCAN on 200 measured infrared and Raman lines of 41 crystals, half of the frequencies were within 1.6% and nine in ten within 7%, soft ones worst, but no intensity was compared with a measurement."}, "notes": ["By symmetry, the optical modes are 4Ag + 2B1g + 2B2g + 4B3g, seen in Raman spectra alone; 3B1u + 3B2u + 2B3u, seen in infrared spectra alone; and Au, seen in neither.", "Only a few kinds of bond are examined in naming a mode's motion, so it may also stretch others.", "The lines are at their harmonic, transverse frequencies. Stability away from Γ wasn't calculated. Intensities are areas, averaged over directions and for a mole of the formula as it's written. A relative one has the largest as 100, and is null where symmetry forbids the line. Brackets give the direction of the field that is absorbed. Only the main shares of the kinetic energy are given.", "The values leave out spin–orbit coupling.", "The remaining notes are on the crystal's structure and ground state.", "r²SCAN binds monovalent Cu in oxides too weakly against divalent Cu and the metal, by about 0.1 eV for each Cu atom in our test against measurement. So it makes Cu₂O unstable against CuO and Cu, though the real one is stable.", "r²SCAN puts Cu's and Ag's filled d levels too high, so such a compound's gap is typically 0.8 to 1.5 eV too narrow, and can close."], "caution": "Some of these results are doubtful; see the notes after them.", "structure": {"cell": {"a": 3.999, "b": 5.915, "c": 11.15}, "sites": [["Bi", "4i", 0, 0, 0.3053], ["Cu", "4g", 0, 0.2204, 0], ["O", "8l", 0, 0.2518, 0.162]], "relaxed_in": "r²SCAN", "starting_structure": "a calculated one from the Alexandria database"}, "values": {"infrared_active_lines": 8, "strongest_line_cm-1": 270, "its_intensity_km_per_mol": 904, "total_intensity_km_per_mol": 2465, "highest_polar_longitudinal_frequency_cm-1": 692, "lines": [{"frequency_cm-1": 17, "symmetry": "B2g", "relative_intensity": null, "raman_active": true, "kinetic_energy": "Bi 91%"}, {"frequency_cm-1": 85, "symmetry": "B3u (∥ a)", "relative_intensity": 23, "raman_active": false, "kinetic_energy": "Cu 59%, Bi 30%", "motion": "shifts CuO₂ groups"}, {"frequency_cm-1": 98, "symmetry": "B2u (∥ b)", "relative_intensity": 12, "raman_active": false, "kinetic_energy": "Cu 68%, Bi 28%", "motion": "shifts CuO₂ groups"}, {"frequency_cm-1": 109, "symmetry": "Ag", "relative_intensity": null, "raman_active": true, "kinetic_energy": "Bi 78%, Cu 20%"}, {"frequency_cm-1": 112, "symmetry": "B3g", "relative_intensity": null, "raman_active": true, "kinetic_energy": "O 55%, Cu 45%", "motion": "shifts CuO₂ groups"}, {"frequency_cm-1": 117, "symmetry": "B1g", "relative_intensity": null, "raman_active": true, "kinetic_energy": "Cu 99%", "motion": "shifts CuO₂ groups"}, {"frequency_cm-1": 142, "symmetry": "Ag", "relative_intensity": null, "raman_active": true, "kinetic_energy": "Cu 78%, Bi 21%", "motion": "shifts CuO₂ groups"}, {"frequency_cm-1": 143, "symmetry": "B3g", "relative_intensity": null, "raman_active": true, "kinetic_energy": "Bi 91%"}, {"frequency_cm-1": 172, "symmetry": "Au", "relative_intensity": null, "raman_active": false, "kinetic_energy": "O 100%", "motion": "turns CuO₂ groups"}, {"frequency_cm-1": 195, "symmetry": "B2g", "relative_intensity": null, "raman_active": true, "kinetic_energy": "O 91%", "motion": "turns CuO₂ groups"}, {"frequency_cm-1": 206, "symmetry": "B3u (∥ a)", "relative_intensity": 55, "raman_active": false, "kinetic_energy": "O 79%, Cu 20%", "motion": "turns CuO₂ groups"}, {"frequency_cm-1": 219, "symmetry": "B1u (∥ c)", "relative_intensity": 5, "raman_active": false, "kinetic_energy": "Cu 51%, Bi 29%, O 20%", "motion": "shifts CuO₂ groups"}, {"frequency_cm-1": 270, "symmetry": "B2u (∥ b)", "relative_intensity": 100, "raman_active": false, "kinetic_energy": "O 86%", "motion": "bends CuO₂ groups"}, {"frequency_cm-1": 296, "symmetry": "B3g", "relative_intensity": null, "raman_active": true, "kinetic_energy": "O 57%, Cu 34%", "motion": "stretches Bi–O"}, {"frequency_cm-1": 334, "symmetry": "B1g", "relative_intensity": null, "raman_active": true, "kinetic_energy": "O 99%", "motion": "turns CuO₂ groups"}, {"frequency_cm-1": 414, "symmetry": "Ag", "relative_intensity": null, "raman_active": true, "kinetic_energy": "O 98%", "motion": "bends CuO₂ groups"}, {"frequency_cm-1": 453, "symmetry": "B1u (∥ c)", "relative_intensity": 0, "raman_active": false, "kinetic_energy": "O 90%", "motion": "turns CuO₂ groups"}, {"frequency_cm-1": 544, "symmetry": "B2u (∥ b)", "relative_intensity": 13, "raman_active": false, "kinetic_energy": "O 100%", "motion": "stretches Cu–O symmetrically"}, {"frequency_cm-1": 615, "symmetry": "Ag", "relative_intensity": null, "raman_active": true, "kinetic_energy": "O 100%", "motion": "stretches Cu–O symmetrically"}, {"frequency_cm-1": 635, "symmetry": "B1u (∥ c)", "relative_intensity": 65, "raman_active": false, "kinetic_energy": "O 79%, Cu 20%", "motion": "stretches Cu–O antisymmetrically"}, {"frequency_cm-1": 652, "symmetry": "B3g", "relative_intensity": null, "raman_active": true, "kinetic_energy": "O 80%, Cu 20%", "motion": "stretches Cu–O antisymmetrically"}]}, "ground_state": {"method": "r²SCAN", "program": "dft", "energy_above_hull_meV_per_atom": 95, "magnetic_order": "none"}, "notes_on_the_results": {"notes": ["The Born charges, as means over directions and each element's atoms, are 4.25 for Bi, 0.50 for Cu and −2.38 for O. A line's dipole needn't follow from the mean Born charges, since their principal values run from 2.82 to 5.20 for Bi, from −0.31 to 1.42 for Cu and from −3.06 to −1.86 for O.", "The lowest vibration at Γ, at 17 cm⁻¹, is too near zero to tell whether the crystal would distort.", "The remaining notes are on the crystal's structure and ground state.", "Another structure of this formula, one from the Materials Project in space group P2_1/m, lies 46 meV per atom below the crystal."]}, "run_times": {"this_property": ["r²SCAN DFPT Γ-point phonons, permittivity and Born charges with their ground state (8 atoms, 192 k-points, further k-points of its own for the field's response): 63 s on 16 vCPUs (Intel Xeon)."]}}